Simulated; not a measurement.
{"formula": "Li4CeSm3S8", "space_group": "R-3m", "property": "band gap", "method": {"name": "HSE06, without phonons or spin–orbit coupling", "program": "our DFT code", "known_error": "We have no test on such magnets, and in our tests on 44 magnetic insulators of 3d metals HSE06 missed the measured gap by 0.7 eV on average."}, "notes": ["Whether the gap is direct is left open, since the calculated cell is nearly 4 copies of a smaller one, whose bands it folds together.", "Real 4f levels can lie within the gap, and absorb light below it.", "The remaining notes are on the crystal's structure and ground state.", "Sm is calculated as trivalent, with its 4f electrons held in the core, so their moment and levels are left out. Its PAW file is pslibrary's, regenerated with an added f projector that was set by agreement with VASP.", "r²SCAN leaves the 4f electron of trivalent Ce at the Fermi level, which can make an insulator a metal. A partly filled 4f shell has several states in r²SCAN, and a calculation can end in one that is up to 0.1 eV per atom above the lowest. Sm's empty 4f level may really lie below the conduction band, and narrow the gap.", "r²SCAN can choose the wrong magnetic order, or give one to a crystal that really has none."], "values": {"band_gap_eV": 2.51, "gap_type": null, "least_direct_gap_eV": null}, "structure": {"cell": {"a": 8.048, "c": 18.606}, "sites": [["Li", "3a", 0, 0, 0], ["Li", "9e", 0.5, 0, 0], ["Ce", "3b", 0, 0, 0.5], ["Sm", "9d", 0.5, 0, 0.5], ["S", "6c", 0, 0, 0.2511], ["S", "18h", 0.1645, 0.8355, 0.0819]], "relaxed_in": "r²SCAN", "starting_structure": "a calculated one from the Alexandria database"}, "ground_state": {"method": "r²SCAN", "program": "our DFT code", "energy_above_hull_meV_per_atom": 11, "band_gap_eV": 0.46, "magnetic_order_without_the_4f_moments_of_Sm": "ferromagnetic"}, "run_times": {"this_property": ["Our DFT code, HSE06 single point with band energies (16 atoms, 3×3×3 k-mesh, bands at 3 k-points, spin-polarised): 2.5 min on 16 vCPUs (Intel Xeon)."]}}